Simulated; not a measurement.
{"formula": "Ba3Zn5", "space_group": "P6_3/mmc", "property": "Bader charges", "method": {"name": "r²SCAN, with Bader's analysis of the density", "program": "our DFT code", "known_error": "In our tests on over 100 crystals, our DFT code's and VASP's mean charges of an element differed by 0.01 e in the median, and by about 0.3 e at most, in perchlorates, where our DFT code's match a calculation with all the electrons."}, "notes": ["Sites are numbered by element in the order of the structure's list, and are given only where an element's atoms differ by 0.05 e or more.", "A Bader charge is not an oxidation state: in a salt it's usually smaller, and in an alloy it also counts how the atoms share the space.", "Our own script averages the atoms' charges, and gives any maximum of the density on a bond between two like atoms of a non-metal or metalloid to those atoms.", "Electrons between the atoms, as in an electride, count as an atom's unless the density has a maximum there."], "values": {"mean_charges_e": {"Ba": 1.06, "Zn": -0.63}, "charges_of_unlike_sites_e": {"Zn1": -0.81, "Zn2": -0.52}, "mean_basin_volumes_Å3": {"Ba": 30.9, "Zn": 25.7}}, "structure": {"cell": {"a": 6.108, "c": 13.685}, "sites": [["Ba", "2a", 0, 0, 0], ["Ba", "4f", "1/3", "2/3", 0.1187], ["Zn", "4f", "1/3", "2/3", 0.6369], ["Zn", "6h", 0.8604, 0.7208, 0.25]], "relaxed_in": "r²SCAN", "starting_structure": "a calculated one, made by putting other elements into a structure from the Materials Project or the Crystallography Open Database and relaxing it with the learned potential PET-OMat"}, "ground_state": {"method": "r²SCAN", "program": "our DFT code", "energy_above_hull_meV_per_atom": 10, "magnetic_order": "none"}, "run_times": {"this_property": ["Our DFT code, r²SCAN single point with Bader charges (16 atoms, 256 k-points): 41 s on 4 vCPUs (AMD EPYC)."]}}